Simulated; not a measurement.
{"formula": "Ce8Gd2O19", "space_group": "P-4m2", "property": "relaxed structure and formation energy", "method": {"name": "r²SCAN", "program": "dft", "known_error": "On oxides and halides in our tests, it missed measured formation enthalpies by 0.07 eV per atom and volumes by 1% on average. Its competing phases and elements may have used any of our builds. Put on one zero, their energies agreed within 0.13 meV per atom in nine of ten, but about one magnetic run in fifty ended in another state."}, "notes": ["A learned potential took the relaxation's first steps, and DFT finished it. No distortion of lower symmetry was looked for, except any that an order of spins or orbitals brings, so the crystal may be unstable against one.", "The hull is built from a list of measured and predicted phases of these elements, in the same method. Most of those were relaxed by a learned potential and then loosely by DFT, which in a few left the potential's cell as it was.", "A label such as Ce1 counts that element's sites, in the structure's order.", "The formation energy is relative to fcc Ce, ferromagnetic hcp Gd and O₂ molecules.", "Our list of phases has no other structure of this formula, so none was compared.", "The relaxed crystal is itself among the listed phases, one from the Materials Project.", "Its gap is called direct or indirect in the zone of the magnetic cell, which is twice as large as the crystal's primitive cell and folds its bands.", "The gap in r²SCAN is typically 20 to 30% too narrow, by our tests.", "r²SCAN can choose the wrong magnetic order, or give one to a crystal that really has none."], "structure": {"cell": {"a": 3.846, "c": 27.22}, "sites": [["Ce", "2g", 0, 0.5, 0.0499], ["Ce", "2g", 0, 0.5, 0.2497], ["Ce", "2g", 0, 0.5, 0.6502], ["Ce", "2g", 0, 0.5, 0.8502], ["Gd", "2g", 0, 0.5, 0.4443], ["O", "1a", 0, 0, 0], ["O", "1b", 0.5, 0.5, 0], ["O", "1c", 0.5, 0.5, 0.5], ["O", "2e", 0, 0, 0.1004], ["O", "2e", 0, 0, 0.2011], ["O", "2e", 0, 0, 0.3026], ["O", "2e", 0, 0, 0.4062], ["O", "2f", 0.5, 0.5, 0.0994], ["O", "2f", 0.5, 0.5, 0.1984], ["O", "2f", 0.5, 0.5, 0.2969], ["O", "2f", 0.5, 0.5, 0.3946]], "relaxed_in": "r²SCAN", "before_relaxation": {"source": "a calculated one from the Materials Project", "space_group": "P-4m2", "cell": {"a": 3.861, "c": 27.341}, "sites": [["Ce", "2g", 0, 0.5, 0.0499], ["Ce", "2g", 0, 0.5, 0.25], ["Ce", "2g", 0, 0.5, 0.6501], ["Ce", "2g", 0, 0.5, 0.8501], ["Gd", "2g", 0, 0.5, 0.4438], ["O", "1a", 0, 0, 0], ["O", "1b", 0.5, 0.5, 0], ["O", "1c", 0.5, 0.5, 0.5], ["O", "2e", 0, 0, 0.0996], ["O", "2e", 0, 0, 0.2], ["O", "2e", 0, 0, 0.3013], ["O", "2e", 0, 0, 0.4053], ["O", "2f", 0.5, 0.5, 0.1002], ["O", "2f", 0.5, 0.5, 0.2], ["O", "2f", 0.5, 0.5, 0.2984], ["O", "2f", 0.5, 0.5, 0.3957]]}}, "values": {"formation_energy_eV_per_atom": -3.689, "energy_above_hull_meV_per_atom": 30, "cohesive_energy_eV_per_atom": 6.92, "band_gap_eV": 2.07, "gap_is_direct": false, "least_direct_gap_eV": 2.13, "density_g_per_cm3": 7.17, "volume_Å3_per_atom": 13.89, "magnetic_order": "antiferromagnetic", "kind_of_order_is_decided_in_this_method": true, "net_moment_μB_per_formula_unit": 0.0, "dimensions_of_bonding": 3, "is_polar": false, "nearest_neighbours_Å": {"Gd–O": 2.18, "Ce–O": 2.28}, "neighbours": {"Ce1, Ce2, Ce3 and Ce4": "8 O at 2.28 to 2.46 Å [CeO₈ cube]", "Gd": "6 O (2 at 2.18, 2 at 2.35 and 2 at 2.45 Å)", "O1, O2, O4, O5, O6, O8, O9 and O10": "4 Ce at 2.31 to 2.40 Å", "O3": "4 Gd at 2.45 Å", "O7 and O11": "2 Gd at 2.18 to 2.35 Å and 2 Ce at 2.28 to 2.46 Å"}, "shortest_distances_of_other_pairs_Å": {"Ce–Gd": 3.74, "Ce–Ce": 3.85, "Gd–Gd": 3.85}, "lowest_mixture_of_other_formulas": [{"formula": "CeO2", "space_group": "Fm-3m", "share_of_atoms": 0.828, "formation_energy_eV_per_atom": -3.718, "structure_is_from": "the Materials Project"}, {"formula": "Gd2O3", "space_group": "Ia-3", "share_of_atoms": 0.172, "formation_energy_eV_per_atom": -3.722, "structure_is_from": "the Materials Project"}], "energy_above_that_mixture_meV_per_atom": 30}, "notes_on_the_results": {"notes": ["Through their 8 O, Ce1, Ce2 and Ce4 each share edges with 12 Ce. Through its 8 O, Ce3 shares edges with 8 Ce and 4 Gd. Through its 6 O, Gd shares edges with 4 Ce and 2 Gd, and corners with 6 Gd (Gd–O–Gd 113 to 123°)."]}, "run_times": {"relaxation_and_ground_state": ["The learned potential PET-OMat, first guess at the structure, which DFT may not use (29 atoms): 7 s on 4 vCPUs (Intel Xeon).", "r²SCAN single point, 5 runs (29 atoms, spin-polarised): from 38 s (25 k-points, light settings) to 74 s (50 k-points, light settings) on 4 vCPUs (Intel Xeon), summing to 4.5 min.", "r²SCAN single point, 8 runs (spin-polarised): from 31 s (58 atoms, 16 k-points, light settings) to 3.4 min (58 atoms, 50 k-points) on 16 vCPUs (Intel Xeon), summing to 8.1 min.", "r²SCAN relaxation (29 atoms, 36 k-points, spin-polarised, 5 steps): 38 s on 16 vCPUs (Intel Xeon).", "r²SCAN single point with band energies, 2 runs (58 atoms, 50 k-points, spin-polarised): 2.8 min (bands at 16 k-points) and 4.8 min (bands at 42 k-points) on 16 vCPUs (Intel Xeon).", "Together these used 4.7 vCPU-hours."]}}